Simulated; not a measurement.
{"formula": "Zr3Co2Au", "space_group": "P4/mmm", "property": "magnetic moments under pressure", "method": {"name": "r²SCAN, from cells of slightly less and more volume with the shape and atoms relaxed, at 0 K", "program": "dft", "known_error": "In our tests of r²SCAN on three strongly magnetic metals, the net moment's fall with pressure was within 12% of the measured one in two of them, but three times too small in YFe₂, and in 29 crystals whose d ln m/d ln V was 1 or more, another meta-GGA found no magnetic order in half, and typically differed by a factor of two in the rest."}, "notes": ["The values leave out spin–orbit coupling.", "The remaining notes are on the crystal's structure and ground state.", "r²SCAN puts the magnetic metals Cr, Fe and Co too low in energy beside many of their compounds, so one that has been made can seem unstable, most of all where that element is among its competing phases.", "r²SCAN can give a metal moments that are too large, or that the real one lacks, and can choose the wrong order."], "caution": "The crystal's structure or ground state is in some doubt; see the notes after the results.", "structure": {"cell": {"a": 3.22, "c": 10.223}, "sites": [["Zr", "1a", 0, 0, 0], ["Zr", "2g", 0, 0, 0.3131], ["Co", "2h", 0.5, 0.5, 0.1551], ["Au", "1d", 0.5, 0.5, 0.5]], "relaxed_in": "r²SCAN", "starting_structure": "a calculated one from the Alexandria database"}, "values": {"log_moment_slope_with_log_volume": 1.28, "hydrostatic_bulk_modulus_GPa": 136}, "ground_state": {"method": "r²SCAN", "program": "dft", "energy_above_hull_meV_per_atom": 38, "magnetic_order": "antiferromagnetic", "kind_of_order_is_decided_in_this_method": false}, "notes_on_the_results": {"notes": ["With 2% less and more volume (steps of 0.02 in ln V), and the shape and atoms relaxed, in the same magnetic order, the pressure changes by +2.83 and −2.61 GPa, which is a bulk modulus of 136 GPa. Each 1% of volume changes a by 0.36% and c by 0.27%.", "The integral of the spin density's size, which is 0.70 μB per atom, changes by −2.60% when squeezed and by +2.54% when stretched, so d ln m/d ln V is 1.28.", "The remaining notes are on the crystal's structure and ground state.", "The magnetic order is undecided, since the lowest states are too close to rank with confidence."]}, "run_times": {"this_property": ["r²SCAN relaxation in a fixed cell, 7 runs (12 atoms, 484 k-points, spin-polarised): from 36 s to 57 s (both of those: 3 steps) on 16 vCPUs, summing to 5.6 min."]}}